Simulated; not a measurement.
{"formula": "Tl2SeCl6", "space_group": "Fm-3m", "property": "effective masses", "method": {"name": "r²SCAN+rVV10 without spin–orbit coupling or phonons, as the bare bands' conductivity masses, averaged over each edge's carriers at 300 K", "program": "The DFT code and BoltzTraP2 26.3.1", "known_error": "In our tests against HSE06 with spin–orbit coupling, r²SCAN's mean masses were 8% off for the electrons of 12 semiconductors and 13% off for the holes of nine, which were mostly too light."}, "notes": ["The distance to the next band is the least at one k-point, among the states within 0.1 eV of the edge.", "Spin–orbit coupling on its heavy atoms can change the masses markedly.", "Coordinates of k are in the reciprocal axes of the conventional cell.", "The remaining notes are on the crystal's structure and ground state.", "Without spin–orbit coupling, the gap in r²SCAN+rVV10 of a halide of Tl or Pb is typically about 10% too narrow."], "values": {"electron_mass_mₑ": 0.54, "electron_density_of_states_mass_mₑ": 1.4, "effective_density_of_conduction_states_at_300_K_per_cm3": 4.1e+19, "conduction_bottom_at": "L", "distance_to_the_next_conduction_band_eV": 1.02, "hole_mass_mₑ": 3.0, "hole_density_of_states_mass_mₑ": 10, "effective_density_of_valence_states_at_300_K_per_cm3": 8e+20, "valence_top_at": "near k = (0.8, 0.09, 0.02)", "distance_to_the_next_valence_band_eV": 0.31}, "structure": {"cell": {"a": 9.779}, "sites": [["Tl", "8c", 0.25, 0.25, 0.25], ["Se", "4a", 0, 0, 0], ["Cl", "24e", 0.2462, 0, 0]], "relaxed_in": "r²SCAN+rVV10", "starting_structure": "a calculated one from the Alexandria database"}, "ground_state": {"method": "r²SCAN+rVV10", "program": "dft", "energy_above_hull_meV_per_atom": 0, "magnetic_order": "none"}, "run_times": {"this_property": ["r²SCAN+rVV10 single point with band energies, 3 runs (9 atoms, 4×4×4 k-mesh): from 7 s (bands at 1 k-point) to 13 s (bands at 22 k-points) on 4 vCPUs (Intel Xeon), summing to 30 s.", "r²SCAN+rVV10 single point with band energies, 4 runs (9 atoms, 4×4×4 k-mesh): from 7 s (bands at 96 k-points) to 17 s (bands at 320 k-points) on 16 vCPUs (Intel Xeon), summing to 52 s.", "BoltzTraP2, band interpolation and Boltzmann transport (9 atoms, 4 bands, 303 irreducible k-points): 9 s on 4 vCPUs (AMD EPYC).", "Together these used 16 vCPU-minutes."]}}